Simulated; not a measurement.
{"formula": "VCrRuAl", "space_group": "F-43m", "property": "optical response and colour of a metal", "method": {"name": "r²SCAN", "program": "dft", "known_error": "In our tests on 21 metals, its reflectance near 633 nm missed the measured one by 4 percentage points in the median, but by 19 to 28 in copper, TiN and AuAl₂, and in an earlier test by 38 in VN."}, "notes": ["The spectrum is that of independent particles, without local fields or spin–orbit coupling. The free electrons' damping isn't calculated, but taken as 0.1 eV. The transitions between bands are smeared by 0.1 eV, and their lifetimes, which would smooth peaks and dips, are left out.", "A reflectance is a flat surface's at normal incidence, and the colour is that of its mirror reflection in daylight. They and ε are means over polarisations. The film is free-standing and has that mean ε, and the sunlight is AM1.5G. The sphere is far smaller than the wavelength, and a value for a range is a mean over photon energy. The dip is the lowest clear local minimum from 390 to 750 nm, and its place is only rough.", "These are the figures of the magnetic order that is given, and can change much with that order. The plasma energy and colour can be far off if the moments are false.", "The lowest plasmon is taken as the first energy at which ε₁ rises through zero with an ε₂ under 2, or under 5 if that zero is sharp. The strongest peak of energy loss can lie far higher. Over 8 eV ε₁ often grazes zero, so the plasmon can be many eV wide, and another zero could have counted. Its energy hasn't been tested against measurement.", "The remaining notes are on the crystal's structure and ground state.", "r²SCAN puts the magnetic metals Cr, Fe and Co too low in energy beside many of their compounds, so one that has been made can seem unstable, most of all where that element is among its competing phases.", "r²SCAN can give a metal moments that are too large, or that the real one lacks, and can choose the wrong order."], "structure": {"cell": {"a": 5.993}, "sites": [["V", "4a", 0, 0, 0], ["Cr", "4c", 0.25, 0.25, 0.25], ["Ru", "4d", 0.75, 0.75, 0.75], ["Al", "4b", 0.5, 0.5, 0.5]], "relaxed_in": "r²SCAN", "starting_structure": "a calculated one from the Open Quantum Materials Database"}, "values": {"unscreened_plasma_energy_of_free_electrons_eV": 3.25, "lowest_plasmon_eV": 19.68, "interband_onset_eV": null, "reflectance_percent": {"450 nm": 52, "550 nm": 51, "633 nm": 50, "650 nm": 50}, "permittivity_at_633_nm": {"ε1": 13, "ε2": 22}, "dip_in_reflectance": {"wavelength_nm": 510, "reflectance_percent": 49}, "interband_ε2": {"0.5 eV": 41, "0.75 eV": 16, "1 eV": 12, "1.25 eV": 16, "1.5 eV": 25, "2 eV": 21, "3 eV": 28, "5 eV": 8.8}, "colour_CIELAB": {"L*": 76, "a*": 1, "b*": -1, "C*": 2}, "sunlight_absorbed_by_an_opaque_piece_percent": 48, "daylight_through_a_10_nm_film_percent": 19, "absorption_of_a_small_sphere_in_water_um2_per_um3": {"400 to 700 nm": 7.7, "700 to 1350 nm": 3.6}, "mean_interband_ε2_from_800_to_2500_nm": 18}, "ground_state": {"method": "r²SCAN", "program": "dft", "energy_above_hull_meV_per_atom": 34, "magnetic_order": "ferrimagnetic"}, "notes_on_the_results": {"notes": ["The mean ε₁ first rises through zero at 0.78 eV, but with an ε₂ of 17 that is too damped to count as a plasmon. The lowest zero that is sharp, or has little loss, is the plasmon at 19.68 eV.", "Up to 8 eV, the mean ε₂ of the transitions between bands has a local peak of 31 at 3.2 eV. It is already over 1 at 0.3 eV, the lowest energy that is looked at, so no onset is given. A clear window, in which it stays under 1 just above the plasmon, is looked for only where the plasmon lies under 5 eV.", "Between 0.5 and 5 eV, a small sphere of it in water absorbs with its most prominent peak at 0.83 eV, where its cross-section for each volume is 4.7 μm² per μm³ and ε is 2.7 + 17i. By 5 eV that cross-section has risen further, to 60. The sphere's plasmon needs ε₁ near −3.5 and a small ε₂."]}, "run_times": {"this_property": ["r²SCAN single point with independent-particle optics (4 atoms, 16×16×16 k-mesh, 57 bands, k·p interpolation between the k-points, spin-polarised): 66 s on 4 vCPUs (AMD EPYC)."]}}